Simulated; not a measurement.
{"formula": "Rb5P2Br2", "space_group": "Cmce", "property": "magnetic ground state among collinear orders", "method": {"name": "r²SCAN+rVV10", "program": "dft", "known_error": "On insulators without a U in our tests, it told rightly whether a magnet has a net moment or is an antiferromagnet in 124 of 135, missed measured ordered moments by 0.4 μB on average, and gave an order to 9 of 22 that really have none. Its competing phases and elements may have used any of our builds. Put on one zero, their energies agreed within 0.13 meV per atom in nine of ten, but about one magnetic run in fifty ended in another state."}, "notes": ["The moments are spins alone, and a site's is that within a sphere whose radius is about 0.4 of its atom's shortest bond."], "caution": "Some of these results are doubtful; see the notes after them.", "structure": {"cell": {"a": 17.696, "b": 8.517, "c": 8.533}, "sites": [["Rb", "4a", 0, 0, 0], ["Rb", "16g", 0.1371, 0.176, 0.325], ["P", "8f", 0, 0.0905, 0.5905], ["Br", "8d", 0.2073, 0, 0]], "relaxed_in": "r²SCAN+rVV10", "starting_structure": "a calculated one from the Alexandria database"}, "values": {"magnetic_order": "antiferromagnetic", "kind_of_order_is_decided_in_this_method": true, "net_moment_μB_per_formula_unit": 0.0, "site_moments_μB": {"P": [0.14, -0.14]}, "list_of_orders": [{"order": "the ground state's order (spins opposed in half of the P–P pairs at 5.08 Å, all at 7.18 Å, half at 7.22 Å and half at 9.19 Å)", "energy_meV_per_magnetic_atom": -4.9}, {"order": "spins opposed in half of the P–P pairs at 5.08 Å, half at 7.18 Å, half at 7.22 Å and half at 9.19 Å", "energy_meV_per_magnetic_atom": -3.9}, {"order": "spins opposed in all of the P–P pairs at 5.08 Å, none at 7.18 Å, all at 7.22 Å and all at 9.19 Å", "energy_meV_per_magnetic_atom": -1.4}, {"order": "spins opposed in all of the P–P pairs at 5.08 Å, none at 7.18 Å, all at 7.22 Å and none at 9.19 Å", "energy_meV_per_magnetic_atom": -1.4}, {"order": "parallel spins", "energy_meV_per_magnetic_atom": 0}]}, "ground_state": {"method": "r²SCAN+rVV10", "program": "dft", "energy_above_hull_meV_per_atom": 15}, "notes_on_the_results": {"notes": ["By their coarse meshes of k-points, the list's energies can be several meV off.", "Spins are parallel out to 2.18 Å, and opposed in half of the P–P pairs at 5.06 Å and in all at 7.15 Å. Each spin is spread over several atoms or lies between them. The spin density's absolute value adds up to 1.08 μB per formula unit, and the moments within atomic spheres, without their signs, to 0.31. The state that counts as parallel spins has a net moment of 1.00 μB per formula unit.", "This is the lowest state found from 23 collinear starts. The list's distances and energies, per P, are from rougher runs with fewer k-points, on the structure relaxed from parallel spins. With the two compared states relaxed and with the full k-points, this state lies 5.5 meV per P below parallel spins. Most of the moment lies outside the spheres of the atoms that count as magnetic, so these energies aren't couplings between those atoms' spins. The list leaves out the starts that lost their opposed spins, or that were compared only on other k-points, and some higher states. On the structure relaxed from parallel spins, this order lies 3.9 meV per P below them with the full k-points, and 4.1 below them with a finer mesh.", "In r²SCAN+rVV10, a gap as narrow as this crystal's is often half the real one, or less."]}}